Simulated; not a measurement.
{"formula": "Li2MnTi2S6", "space_group": "C2/m", "property": "Bader charges", "method": {"name": "r²SCAN, with Bader's analysis of the density", "program": "our DFT code", "known_error": "In our tests on over 100 crystals, our DFT code's and VASP's mean charges of an element differed by 0.01 e in the median, and by about 0.3 e at most, in perchlorates, where our DFT code's match a calculation with all the electrons."}, "notes": ["A Bader charge is not an oxidation state: in a salt it's usually smaller, and in an alloy it also counts how the atoms share the space.", "Our own script averages the atoms' charges, and gives any maximum of the density on a bond between two like atoms of a non-metal or metalloid to those atoms.", "The remaining notes are on the crystal's structure and ground state.", "r²SCAN can choose the wrong magnetic order, or give one to a crystal that really has none."], "caution": "The crystal's structure or ground state is in some doubt; see the notes after the results.", "structure": {"cell": {"a": 6.075, "b": 10.685, "c": 6.39, "beta": 108.38}, "sites": [["Li", "4g", 0, 0.1639, 0], ["Mn", "2c", 0, 0, 0.5], ["Ti", "4h", 0, 0.3337, 0.5], ["S", "4i", 0.2659, 0, 0.2712], ["S", "8j", 0.2471, 0.1746, 0.7297]], "relaxed_in": "r²SCAN", "starting_structure": "a calculated one from the Alexandria database"}, "values": {"mean_charges_e": {"Li": 0.9, "Mn": 1.3, "Ti": 1.89, "S": -1.15}, "mean_basin_volumes_Å3": {"Li": 3.6, "Mn": 10.7, "Ti": 8.8, "S": 26.9}}, "ground_state": {"method": "r²SCAN", "program": "our DFT code", "energy_above_hull_meV_per_atom": 12, "magnetic_order": "ferromagnetic"}, "notes_on_the_results": {"notes": ["The remaining notes are on the crystal's structure and ground state.", "Calculated moments can open a gap as narrow as this crystal's in one that is really a metal, as r²SCAN's do in TaSe₂, though a real gap may also be wider."]}, "run_times": {"this_property": ["Our DFT code, r²SCAN single point with Bader charges (11 atoms, 192 k-points, spin-polarised): 26 s on 16 vCPUs (Intel Xeon)."]}}